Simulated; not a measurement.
{"fragment": "cyclo[CH2CH2CHCHCH]", "formula": "C5H7", "face": "TiN(100)", "about": "Part of a network of reactions for the thermal atomic layer deposition of TiN on itself. The slab was cut from the crystal at rev-vdW-DF2's lattice (a = 4.230 Å), and is 6.4 Å thick, with its lowest 50% of atoms held and N and Ti outermost. In rev-vdW-DF2 it had the lowest surface energy of 6 endings with the film's own formula, of 6 low-index faces that aren't polar, each in its smallest cell. In rev-vdW-DF2's tests of this slab with Cl, CO and an adatom, a finer k-mesh than the energies' moved an energy of adsorption by up to 0.03 eV (1.4%), a wider cell (where the site was the same) by 0.010 eV (0.5%), and more held layers by 0.12 eV (6.2%), where the percentages are of those energies' mean size. Its low work function can bring the program's warning of density in the vacuum, but 7.5 Å more vacuum moved the energies of NH₃, NH₂ and Br by under 0.001 eV (0.1% of their binding). Vibrations are taken on a rigid slab, so by the reduced mass the stretch of a bond to one of its N, other than H's, can be a quarter or more too low.", "method": "Plane-wave PAW DFT. rev-vdW-DF2 made the structures and vibrations, from starts that learned potentials proposed, and r²SCAN+rVV10, optB88-vdW and RPBE are single points on those structures. optB88-vdW is close kin to rev-vdW-DF2, so their agreement shows little, and RPBE has no dispersion, so it binds large fragments too weakly. A star marks what is adsorbed. Each fragment is alone in its cell on a clean face, where a film that grows is crowded and rough. Energies are electronic, with no zero-point energy unless they say so. The slab is Ti48N48, with its lowest 48 atoms held, in a cell of 1.07 nm² by 25 Å, with a dipole correction. Its k-mesh is 2×2 shifted for structures and 3×3 for energies, which are extrapolated from a Gaussian smearing of 0.2 eV. Each energy had a search for lower electronic states. rev-vdW-DF2's also tested for a magnet, and the other methods have spin only where it found one. Free molecules and solids were relaxed in rev-vdW-DF2 too, in cells and meshes of their own, and each method has one cutoff for them and the slab. Atoms count as bonded within 1.22 times the sum of their covalent radii plus 0.1 Å, and hollows of different stacking aren't told apart. Wavenumbers are with the slab held still, so by the reduced mass the stretch of a bond to one of its atoms is too low, by up to about half where that atom is much the lighter.", "search": "The learned potential PET-MAD relaxed 112 starts, which were made by docking it at random sites. It then tried 96 changes to the lowest. Another learned potential relaxed 144 more starts. DFT relaxed 5 of the proposed structures.", "known_errors": ["Against 9 binding energies of H, O and small molecules on Ru, Rh and Ir, derived from measurements, the mean absolute error was 0.33 eV (29% of the mean size) in rev-vdW-DF2, 0.49 (43%) in r²SCAN+rVV10, 0.33 (29%) in optB88-vdW and 0.29 (25%) in RPBE. In rev-vdW-DF2, all of them were too strong. RPBE's error is mostly that of NH₃ and two alkanes, which it binds too weakly or not at all. In rev-vdW-DF2, 7 differences between them of over 0.2 eV (0.61 on average) were 25% off, and 100% had the right sign. So rev-vdW-DF2 missed our pass mark (0.2 eV and 25%, with differences under 50% off and 85% right in sign). Trends between faces are barely tested. No measured case had a halogen, a precursor or a large ligand, or was on Mo or a compound.", "A random 75 early fragments were searched again, about three times as hard and from another seed. In rev-vdW-DF2 that found a state over 0.1 eV lower (3% of a mean formation energy) in 6 of them, by at most 0.8 eV. The larger ones among them had had about 50 to 65 starts on PET-MAD, where later ones have 112."], "formation_energy_eV": {"reaction": "5 CH4(g) → cyclo[CH2CH2CHCHCH]* + 6.5 H2(g)", "rev-vdW-DF2": 4.65, "r²SCAN+rVV10": 5.06, "optB88-vdW": 4.49, "RPBE": 6.34, "range": "1.85 eV, 36% of their mean size (0.57 eV without RPBE)", "signs": "agree"}, "in_rev-vdW-DF2": {"bonded": "C to 1 Ti (×2)", "bonds_to_the_slab_Å": {"C3–Ti(s)": [2.35], "C11–Ti(s)": [2.6]}, "own_bonds_Å": {"C1–C3": 1.44, "C3–C5": 1.54, "C5–C8": 1.56, "C1–C11": 1.38, "C8–C11": 1.52}, "bader_charge_e": -0.56, "bader_charges_e": {"C1": -0.06, "C3": -0.26, "C5": 0.06, "C8": 0.06, "C11": -0.2}, "work_function_eV": {"clean": 3.17, "with_it": 3.29}, "d_band_centre_of_the_bonded_atoms_when_clean_eV": 0.79, "largest_move_of_a_slab_atom_Å": 0.17, "wavenumbers_cm-1": "80 93 94 163 214 257 286 515 620 677 734 771 804 874 890 937 960 984 1039 1070 1080 1141 1200 1246 1261 1348 1418 1440 1471 2789 2812 2910 2931 3002 3073 3094", "structure_Å": "C1 0.00 0.00 2.45; H2 0.54 0.95 2.46; C3 0.67 -1.27 2.33; H4 1.67 -1.34 2.77; C5 -0.38 -2.29 2.80; H6 -0.13 -2.67 3.81; H7 -0.44 -3.21 2.18; C8 -1.74 -1.53 2.83; H9 -2.23 -1.60 3.82; H10 -2.49 -1.99 2.13; C11 -1.38 -0.09 2.51; H12 -2.03 0.75 2.75; Ti(s) 1.11 -1.26 0.02; Ti(s) -1.37 0.39 -0.04"}, "run_times": ["a search for a fragment's poses with the learned potential PET-MAD (108 atoms): 620 s on 16 vCPUs (AMD EPYC).", "relaxations with a learned potential, and not DFT (108 atoms): 19 s on one shared H100.", "rev-vdW-DF2 relaxation of a slab, 6 runs (96 to 108 atoms): 72 to 547 s each on 16 vCPUs (AMD EPYC, Intel Xeon).", "rev-vdW-DF2 single point on a slab, with a search for lower electronic states, 3 runs (96 to 108 atoms): 53 to 731 s each on 16 vCPUs (AMD EPYC, Intel Xeon).", "r²SCAN+rVV10 single point on a slab, with a search for lower electronic states, 2 runs (96 to 108 atoms): 141 to 283 s each on 16 vCPUs (AMD EPYC, Intel Xeon).", "optB88-vdW single point on a slab, with a search for lower electronic states, 2 runs (96 to 108 atoms): 53 to 67 s each on 16 vCPUs (AMD EPYC).", "RPBE single point on a slab, with a search for lower electronic states, 2 runs (96 to 108 atoms): 61 to 125 s each on 16 vCPUs (AMD EPYC, Intel Xeon).", "rev-vdW-DF2 force constants of an adsorbate by finite differences in the DFT code, 2 runs (108 atoms): 563 to 1,336 s each on 16 vCPUs (AMD EPYC, Intel Xeon)."]}